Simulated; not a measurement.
{"formula": "CuIrS2", "space_group": "R-3m", "property": "Mössbauer parameters", "of": {"nucleus": "193Ir"}, "method": {"name": "r²SCAN", "program": "dft", "known_error": "These runs use's own PAW data, which differ from the ground state's."}, "notes": ["Spin–orbit coupling is left out, which can move the gradients at and beside Ir. In our tests it moved some heavy elements' by next to nothing, and Bi's in Bi₂Se₃ by over half.", "The remaining notes are on the crystal's structure and ground state.", "r²SCAN puts Cu's and Ag's filled d levels too high, so such a compound's gap is typically 0.6 to 1.1 eV too narrow, and can close."], "values": {"sites": {"Ir": {"isomer_shift_mm_per_s": -0.52, "quadrupole_splitting_mm_per_s": 2.12, "Vzz_1e21_V_per_m2": 13.8, "asymmetry": 0, "Vzz_axis": "along c"}}}, "structure": {"cell": {"a": 3.587, "c": 19.809}, "sites": [["Cu", "3a", 0, 0, 0], ["Ir", "3b", 0, 0, 0.5], ["S", "6c", 0, 0, 0.1079]], "relaxed_in": "r²SCAN", "starting_structure": "a calculated one from the Alexandria database"}, "ground_state": {"method": "r²SCAN", "program": "dft", "energy_above_hull_meV_per_atom": 51, "magnetic_order": "none"}, "notes_on_the_results": {"notes": ["The parameters are for atoms at rest. Velocities are for the γ ray of 73 keV. The splitting has the sign of eQVzz, for the ground level's tabulated quadrupole moment Q of +751 mb (Stone, IAEA, INDC(NDS)-0833, 2021).", "By Löwdin's projections in the DFT code, Ir's d orbitals hold 7.86 electrons, and dxy + dx²−y² − (dxz + dyz)/2 − dz² is −0.04, with z along the axis of Vzz. These counts move charge from anions to cations, so they compare only between sites with like neighbours, and to about 0.03 electron. A positive imbalance makes Vzz more positive, but uneven p orbitals, which aren't counted, often outweigh it.", "The isomer shift is against Ir metal, from the density at the nucleus by a straight line that is fitted to the measured shifts of 7 sites. So few sites make the known error itself unsure, and five of them are complex ions, which we calculated in salts of our own choice."]}, "run_times": {"this_property": ["r²SCAN single point with electric field gradients (4 atoms, 578 k-points): 8 s on 4 vCPUs (Intel Xeon).", "r²SCAN single point (4 atoms, 578 k-points): 8 s on 4 vCPUs (AMD EPYC).", "Together these used 64 vCPU-seconds."]}}